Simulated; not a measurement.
{"formula": "BaMo6Te3S3", "space_group": "P-6", "property": "electric field gradients and quadrupole couplings", "method": {"name": "r²SCAN+rVV10", "program": "dft", "known_error": "These runs use's own PAW data, which differ from the ground state's."}, "notes": ["The gradients are for atoms at rest. Vzz is the tensor's principal value of largest size. A coupling is the size of eQVzz/h, for the isotope's tabulated quadrupole moment Q (Stone, IAEA, INDC(NDS)-0833, 2021). A site's number counts its element's sites in the structure's order.", "Spin–orbit coupling is left out, which can move the gradients at and beside Te. In our tests it moved some heavy elements' by next to nothing, and Bi's in Bi₂Se₃ by over half."], "caution": "The crystal's structure or ground state is in some doubt; see the notes after the results.", "values": {"sites": {"Ba": {"Vzz_1e21_V_per_m2": 8.79, "asymmetry": 0.0, "isotope": "137Ba", "quadrupole_coupling_size_MHz": 50.2, "highest_NQR_line_MHz": 25.1}, "Mo1": {"Vzz_1e21_V_per_m2": 7.32, "asymmetry": 0.01, "isotope": "95Mo", "quadrupole_coupling_size_MHz": 3.89, "highest_NQR_line_MHz": 1.17}, "Mo2": {"Vzz_1e21_V_per_m2": -8.74, "asymmetry": 0.11, "isotope": "95Mo", "quadrupole_coupling_size_MHz": 4.65, "highest_NQR_line_MHz": 1.39}, "Te": {"Vzz_1e21_V_per_m2": 17.5, "asymmetry": 0.66}, "S": {"Vzz_1e21_V_per_m2": -2.48, "asymmetry": 0.54, "Vzz_axis": "at right angles to c", "isotope": "33S", "quadrupole_coupling_size_MHz": 4.16, "highest_NQR_line_MHz": 2.18}}}, "structure": {"cell": {"a": 9.105, "c": 4.491}, "sites": [["Ba", "1a", 0, 0, 0], ["Mo", "3j", 0.1685, 0.4991, 0], ["Mo", "3k", 0.1637, 0.6648, 0.5], ["Te", "3k", 0.3299, 0.0275, 0.5], ["S", "3j", 0.0188, 0.6608, 0]], "relaxed_in": "r²SCAN+rVV10", "starting_structure": "a calculated one, made by putting other elements into a structure from the Materials Project or the Crystallography Open Database and relaxing it with the learned potential PET-OMat"}, "ground_state": {"method": "r²SCAN+rVV10", "program": "dft", "energy_above_hull_meV_per_atom": 24, "magnetic_order": "none"}, "notes_on_the_results": {"notes": ["By Löwdin's projections in the DFT code, S's p orbital along the axis of Vzz holds 1.56 electrons, and the two across it 1.51 each on average. These counts move charge from anions to cations, so they compare only between sites with like neighbours, and to about 0.03 electron. In our tests an imbalance of under 0.2 electron followed the gradient poorly.", "At Ba, Mo1, Mo2 and Te, a coarser mesh of k-points may change the gradient by up to a quarter, or by 0.04 × 10²¹ V/m² where it is small.", "The remaining notes are on the crystal's structure and ground state.", "The ground state's bands, in r²SCAN+rVV10, touch or overlap only slightly, and that functional can close a real gap."]}, "run_times": {"this_property": ["r²SCAN+rVV10 single point with electric field gradients (13 atoms, 686 k-points): 94 s on 4 vCPUs (Intel Xeon).", "r²SCAN+rVV10 single point with electric field gradients on a coarser k-mesh as a check (13 atoms, 396 k-points): 1.8 min on 4 vCPUs (Intel Xeon).", "r²SCAN+rVV10 single point (13 atoms, 396 k-points): 26 s on 16 vCPUs (AMD EPYC).", "Together these used 20 vCPU-minutes."]}}